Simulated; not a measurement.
{"formula": "Na2Ni(NH3)2(NH2)4", "space_group": "I4/m", "property": "band gap", "method": {"name": "HSE06, without phonons or spin–orbit coupling, but for the values that name the coupling", "program": "dft", "known_error": ""}, "notes": ["Coordinates of k are in the reciprocal axes of the conventional cell."], "structure": {"cell": {"a": 8.73, "c": 10.426}, "sites": [["Na", "8h", 0.1273, 0.2156, 0], ["Ni", "4e", 0, 0, 0.1939], ["N", "8h", 0.2256, 0.4756, 0], ["N", "16i", 0.055, 0.7891, 0.1814], ["H", "8h", 0.147, 0.5618, 0], ["H", "16i", -0.0257, 0.716, 0.2173], ["H", "16i", -0.0066, 0.207, 0.4215], ["H", "16i", 0.146, 0.7693, 0.2401]], "relaxed_in": "r²SCAN+rVV10", "starting_structure": "a calculated one from the Materials Project"}, "values": {"band_gap_eV": 3.6, "gap_type": "direct", "valence_top_at": "Γ", "conduction_bottom_at": "Γ", "least_direct_gap_eV": 3.6, "band_gap_with_spin_orbit_eV": 3.56}, "ground_state": {"method": "r²SCAN+rVV10", "program": "dft", "energy_above_hull_meV_per_atom": 0, "band_gap_eV": 1.94, "magnetic_order": "none"}, "notes_on_the_results": {"notes": ["The valence bands are as high at the zone-boundary point k = (0.5, 0.5, 0), to within 0.01 eV.", "The gap with spin–orbit coupling is HSE06's, less the 0.04 eV that the coupling takes from the gap in r²SCAN on this structure."]}, "run_times": {"this_property": ["HSE06 single point with band energies (46 atoms, 3×3×3 k-mesh, bands at 6 k-points): 23 s on 16 vCPUs (AMD EPYC).", "r²SCAN single point (46 atoms, 3×3×3 k-mesh): 10 s on 4 vCPUs (AMD EPYC).", "r²SCAN single point (46 atoms, 108 k-points): 7 s on 16 vCPUs (AMD EPYC).", "r²SCAN single point with band energies, 2 runs (46 atoms, 3×3×3 k-mesh): 7 s (bands at 8 k-points) and 8 s (bands at 44 k-points) on 16 vCPUs (AMD EPYC).", "r²SCAN+SOC single point with band energies (46 atoms, 3×3×3 k-mesh, with a search for the band edges over many further k-points): 15 s on 16 vCPUs (AMD EPYC).", "Together these used 17 vCPU-minutes.", "Of these, the runs added for a study of the band edges with spin–orbit coupling (methods run: r²SCAN, r²SCAN+SOC) used 11 vCPU-minutes.", "A calculation may also rest on runs that weren't added for it."]}}